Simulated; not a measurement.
{"formula": "HgTe", "space_group": "F-43m", "property": "relaxed structure and ground state", "method": {"name": "PBE0", "program": "dft", "in_general": "The crystal is relaxed with density functional theory in a plane-wave PAW code, using PBE0, a hybrid functional with a quarter of exact exchange, with spin. DFT starts from a learned potential's guess (PET-MAD or PET-OMat) where that lies near the starting structure, and from the starting structure too where the guess goes far. A few collinear magnetic orders are tried wherever a moment survives, and the relaxation keeps the starting symmetry unless such an order lowers it. All this is at 0 K, for perfectly ordered crystals, without zero-point energy, spin–orbit coupling, a Hubbard U or long-range dispersion forces. Here r²SCAN relaxes each crystal first and searches its magnetic orders. PBE0 then relaxes it again on a coarser k-mesh, and its energy is corrected to the usual mesh by the change that r²SCAN shows between the two. In HSE06, where we tested it, that leaves an error of about 2 meV per atom in an insulator, and up to 20 in a metal. Where both functionals give a crystal no moments and a gap of over 0.15 eV, and r²SCAN shows that the coarser mesh displaces its structure, that is corrected in the same way.", "caveats": ["Spin–orbit coupling, which is left out, may narrow or close this gap. In our tests on 257 tellurides, pooled over methods from PBE and r²SCAN to hybrids and G₀W₀, it took 0.2 eV off the gap in the median, and up to 0.6."]}, "values": {"volume_Å3_per_atom": 35.25, "density_g_per_cm3": 7.73, "formation_energy_eV_per_atom": -0.29, "band_gap_eV": 0.41, "least_direct_gap_eV": 0.41, "magnetic_order": "none"}, "structure": {"cell": {"a": 6.557}, "sites": [["Hg", "4a", 0, 0, 0], ["Te", "4c", 0.25, 0.25, 0.25]], "relaxed_in": "PBE0", "starting_structure": "a measured one from the Crystallography Open Database", "before_relaxation": {"space_group": "F-43m", "cell": {"a": 6.46}, "sites": [["Hg", "4a", 0, 0, 0], ["Te", "4c", 0.25, 0.25, 0.25]]}}, "measured": ["Measured at an unlisted temperature: a = 6.460 Å (Delves and Lewis, Journal of Physics and Chemistry of Solids 24, 549, 1963; COD 1537778). The relaxed volume is 4.6% larger."], "notes_on_the_results": {"notes": ["Relaxed HgTe: space group F-43m, 2 atoms in the primitive cell, 35.25 Å³ per atom, 7.73 g/cm³", "Neighbours: Hg has 4 Te at 2.84 Å [HgTe₄ tetrahedron]. Te has 4 Hg at 2.84 Å.", "Formation energy: −0.290 eV per atom, from bcc Hg (space group Im-3m; PBE0 puts this form 18 meV per atom lower than α-Hg) and trigonal Te (space group P3_121).", "Magnetism: no moments. No lower state with moments came from a search in r²SCAN.", "r²SCAN had relaxed the crystal to 35.49 Å³ per atom.", "Band gap (PBE0): 0.41 eV, direct, at Γ. Spin–orbit coupling, which is left out, may narrow or close this gap. In our tests on 257 tellurides, pooled over methods from PBE and r²SCAN to hybrids and G₀W₀, it took 0.2 eV off the gap in the median, and up to 0.6. On this structure r²SCAN has no gap."]}, "run_times": {"this_calculation": ["r²SCAN single point, 6 runs (2 atoms): from 4 s (5×5×5 k-mesh, spin-polarised) to 22 s (9×9×9 k-mesh, spin-polarised, light settings) on 4 vCPUs (Intel Xeon), summing to 69 s.", "r²SCAN relaxation, 2 runs (2 atoms): 16 s (11×11×11 k-mesh, 4 steps) and 30 s (14×14×14 k-mesh, 2 steps) on 4 vCPUs (Intel Xeon).", "PBE0 relaxation (2 atoms, 9×9×9 k-mesh, 4 steps): 95 s on 16 vCPUs (Intel Xeon).", "r²SCAN single point with band energies, 3 runs (2 atoms, 9×9×9 k-mesh): from 2 s (bands at 2 k-points) to 10 s (bands at 332 k-points) on 4 vCPUs (Intel Xeon), summing to 17 s.", "PBE0 single point (2 atoms, 6×6×6 k-mesh): 8 s on 16 vCPUs (AMD EPYC).", "PBE0 single point with band energies (2 atoms, 6×6×6 k-mesh, bands at 2 k-points): 13 s on 16 vCPUs (Intel Xeon).", "Together these used 40 vCPU-minutes."]}}